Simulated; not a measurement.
{"title": "The residual resistivity of HfSi (FeB type) with Hf on sites of Si, 6.2 for each 100 of all its sites, which is 12% of its Si sites", "composition, at.%": {"Hf": 56.2, "Si": 43.8}, "the perfect crystal": "HfSi (FeB type), Pnma (62)", "series": ["The residual resistivity of HfSi (FeB type) with Hf on sites of Si", "The residual resistivity of HfSi (FeB type) with defects, about 6 for each 100 of all the crystal's sites", "The residual resistivity of silicides with the other element on sites of Si, about 6 for each 100 of all the crystal's sites"], "method": "The Kubo–Greenwood formula, summed by our own script on the levels and velocities of plane-wave PAW DFT in VASP 6.6.1, in r²SCAN, PBEsol and LDA, all on structures that PBEsol relaxed at 400 eV on 2×2×2 k-points. Each method has one self-consistent run on each cell, on 8 other inequivalent k-points, at 400 eV, with a Gaussian smearing of 0.1 eV and the PBE PAW datasets Si and Hf_pv. The runs have no spin, and no moments were tried. A periodic cell conducts perfectly by itself, so each one's conductivity, as a mean over directions, was summed with an added scattering rate η of 0.1 to 0.5 eV (a Lorentzian's half width), and fitted to 1/(ρ + aη) + cη. The result is the cells' mean ρ, and the extrapolation is our own. The atoms are at rest, so it leaves out phonons, as well as grain boundaries, surfaces, spin–orbit coupling and localisation beyond the cell.", "structures found by": "Three supercells of different shapes each had 96 Hf and 96 Si sites. In each, 12 random Si atoms were replaced by Hf. Each cell was shaken and relaxed on the learned potential PET-MAD, and PBEsol then relaxed its atoms and its cell. The disorder is frozen in, and wasn't annealed. We didn't calculate whether the crystal would hold so much, or would hold it in this form, so a real film may instead have other defects, clusters or a second phase.", "our tests": "We compared about 680 of our results with about 3 defects for each 100 sites, in PBEsol, with the dilute limit by another method and program, which they needn't match exactly. In hosts with ample carriers, about 530 defects with no spin gave a median of 0.99 times that limit, with four fifths between 0.78 and 1.22 times, and all between 0.3 and 2.5. Another 70 weak scatterers, whose limit is under 5 µΩ·cm, gave 0.8 to 2.3 times, and 34 that were run with spin 0.2 to 1.9. In semimetals and other hosts with few carriers, 46 gave 0.1 to 3.3 times. That leaves out the cases that we call unresolved and ten whose guests lay in another place, and no larger amount was compared. The functionals share these errors, so their spread is no bound on them.", "lab check": "This method narrowly passed its lab check on crystals. r²SCAN (or PBEsol, for three with moments) was off by a factor of 1.32 on average, where our limit for passing is 1.35, against the measured residual resistivities of 21 crystals with 2 to 26% of vacancies or solutes. It gave 0.6 to 1.3 times the measured value, but 3.5 times for one nitride whose perfect crystal is unstable. It put in the right order all ten pairs that differ only in amount, and whose measured values differ by over 20%. None had interstitials or exchanged atoms, and none was of NiAl, TiN, Ru, Mo, Rh or Ir.", "doubts": ["Spin–orbit coupling, which these values lack, raised the resistivity of a lone defect of their sort by 51% in our other runs."], "results": {"r²SCAN": {"the residual resistivity, in µΩ·cm": 172, "the same from each cell alone, µΩ·cm": [173, 171, 171], "the same from η of 0.2 to 0.6 eV, µΩ·cm": 174, "the same for the perfect crystal, which should give zero, µΩ·cm": 16.7, "states at the Fermi level, per eV and atom": 0.45, "the perfect crystal's states there": 0.18}, "PBEsol": {"the residual resistivity, in µΩ·cm": 169, "the same from each cell alone, µΩ·cm": [170, 167, 169], "the same from η of 0.2 to 0.6 eV, µΩ·cm": 170, "the same for the perfect crystal, which should give zero, µΩ·cm": 17.6, "states at the Fermi level, per eV and atom": 0.49, "the perfect crystal's states there": 0.21}, "LDA": {"the residual resistivity, in µΩ·cm": 168, "the same from each cell alone, µΩ·cm": [170, 166, 169], "the same from η of 0.2 to 0.6 eV, µΩ·cm": 169, "the same for the perfect crystal, which should give zero, µΩ·cm": 18.0, "states at the Fermi level, per eV and atom": 0.49, "the perfect crystal's states there": 0.21}}, "the methods' range, as % of their mean": 2, "the resistivity over the number of defects for each 100 of all the sites, µΩ·cm": {"r²SCAN": 28, "PBEsol": 27, "LDA": 27}, "each element's rough share of the states at the Fermi level within the atoms' spheres, in r²SCAN, %": {"Hf": 92, "Si": 8}, "the relaxed cells, in PBEsol": {"density, g/cm³": 10.7, "the perfect crystal's density, g/cm³": 10.3, "swelling over the perfect crystal with as many sites, % by volume (unsure by 0.5 points or more)": 4.6, "the largest principal strain of any cell against the perfect crystal, at equal volumes, % (unsure by up to 2 points)": 2.7, "rms move of the atoms from their sites, Å": 0.2, "shortest and typical distance from an atom of the first element to the nearest of the second, Å": {"Si–Si": [2.36, 2.47], "Si–Hf": [2.5, 2.67], "Hf–Hf": [2.62, 2.94]}}, "the first cell": {"vectors, Å": [[-13.593, -0.015, 0.029], [-0.016, -15.544, -0.05], [-0.033, 0.053, 15.874]], "atoms, Å": [["Si", -3.24, -10.69, 4.67], ["Si", -3.75, -8.69, 0.66], ["Si", -0.26, -8.56, 2.04], ["Si", -6.51, -10.69, 3.35], ["Si", -3.12, -10.71, 9.81], ["Si", -0.42, -8.78, 7.28], ["Si", -6.52, -10.74, 8.65], ["Si", -3.68, -8.71, 11.33], ["Si", -0.26, -8.71, 12.58], ["Si", -6.55, -10.69, 13.92], ["Si", -3.16, -6.7, 4.59], ["Si", -3.63, -4.79, 0.75], ["Si", -6.56, -6.75, 3.39], ["Si", -3.09, -6.76, 9.88], ["Si", -3.7, -4.75, 6.05], ["Si", -6.64, -6.76, 8.67], ["Si", -3.34, -6.69, 15.07], ["Si", -3.75, -4.83, 11.29], ["Si", -0.27, -4.8, 12.43], ["Si", -3.24, -2.77, 4.59], ["Si", -3.76, -1.04, 0.69], ["Si", -0.29, -0.95, 1.86], ["Si", -6.54, -2.84, 3.38], ["Si", -3.17, -2.88, 9.82], ["Si", -3.74, -0.91, 6.05], ["Si", -0.32, -0.96, 7.2], ["Si", -6.59, -2.87, 8.66], ["Si", -3.11, -2.88, 15.19], ["Si", -3.72, -0.99, 11.24], ["Si", -0.3, -1.01, 12.43], ["Si", -6.6, -2.89, 13.94], ["Si", -3.14, -14.56, 4.53], ["Si", -3.5, -12.65, 0.8], ["Si", -6.55, -14.54, 3.41], ["Si", -3.14, -14.59, 9.76], ["Si", -3.69, -12.69, 6.02], ["Si", -0.24, -12.62, 7.13], ["Si", -6.54, -14.55, 8.63], ["Si", -3.46, -14.72, 14.98], ["Si", -3.71, -12.65, 11.24], ["Si", -0.27, -12.69, 12.39], ["Si", -9.86, -10.74, 4.44], ["Si", -10.34, -8.7, 0.68], ["Si", -7.11, -8.74, 1.88], ["Si", -13.42, -10.68, 3.36], ["Si", -9.88, -10.77, 9.9], ["Si", -10.4, -8.99, 5.91], ["Si", -6.91, -8.78, 7.13], ["Si", -13.4, -10.72, 8.7], ["Si", -10.07, -10.71, 15.07], ["Si", -10.47, -8.8, 11.3], ["Si", -7.1, -8.79, 12.46], ["Si", -10.02, -6.8, 4.5], ["Si", -10.51, -4.83, 0.73], ["Si", -7.12, -4.79, 1.9], ["Si", -10.02, -6.83, 9.81], ["Si", -10.34, -4.82, 6.08], ["Si", -9.8, -6.74, 15.07], ["Si", -10.49, -4.8, 11.33], ["Si", -7.08, -4.84, 12.53], ["Si", -13.28, -6.67, 13.96], ["Si", -9.89, -2.75, 4.6], ["Si", -10.46, -0.93, 0.72], ["Si", -7.1, -0.94, 1.93], ["Si", -13.3, -2.8, 3.34], ["Si", -9.87, -2.79, 9.93], ["Si", -10.53, -0.83, 5.97], ["Si", -7.08, -0.88, 7.22], ["Si", -13.31, -2.9, 8.64], ["Si", -9.9, -2.87, 15.15], ["Si", -10.48, -0.94, 11.35], ["Si", -7.06, -0.95, 12.52], ["Si", -13.31, -2.9, 13.95], ["Si", -9.98, -14.51, 4.49], ["Si", -10.55, -12.66, 0.7], ["Si", -7.11, -12.62, 1.92], ["Si", -13.45, -14.5, 3.19], ["Si", -9.9, -14.57, 9.85], ["Si", -7.2, -12.7, 7.2], ["Si", -13.36, -14.6, 8.61], ["Si", -9.87, -14.57, 15.09], ["Si", -10.49, -12.67, 11.35], ["Si", -7.06, -12.62, 12.48], ["Si", -13.29, -14.73, 13.81], ["Hf", -2.36, -10.3, 2.21], ["Hf", -4.65, -8.67, 3.26], ["Hf", -1.3, -8.76, 4.69], ["Hf", -5.57, -10.74, 0.67], ["Hf", -2.26, -10.75, 7.27], ["Hf", -4.65, -8.72, 8.8], ["Hf", -1.22, -8.77, 9.97], ["Hf", -5.73, -10.97, 5.94], ["Hf", -4.13, -8.65, 6.07], ["Hf", -2.19, -10.72, 12.42], ["Hf", -4.51, -8.94, 13.84], ["Hf", -1.2, -8.3, 15.27], ["Hf", -5.61, -10.69, 11.2], ["Hf", -2.67, -10.65, 15.25], ["Hf", -2.35, -6.82, 2.01], ["Hf", -4.65, -4.76, 3.33], ["Hf", -1.38, -4.55, 4.44], ["Hf", -5.59, -6.71, 0.87], ["Hf", -0.27, -4.9, 1.78], ["Hf", -2.34, -6.86, 7.31], ["Hf", -4.68, -4.83, 8.62], ["Hf", -1.26, -4.72, 9.9], ["Hf", -5.8, -6.43, 5.96], ["Hf", -0.19, -4.92, 6.97], ["Hf", -2.24, -6.71, 12.56], ["Hf", -4.57, -4.62, 13.86], ["Hf", -1.3, -4.8, 15.02], ["Hf", -5.65, -6.81, 11.23], ["Hf", -6.33, -6.84, 14.06], ["Hf", -2.26, -2.81, 2.03], ["Hf", -4.64, -0.91, 3.31], ["Hf", -1.22, -0.92, 4.61], ["Hf", -5.62, -2.93, 0.67], ["Hf", -2.25, -2.81, 7.28], ["Hf", -4.62, -0.95, 8.6], ["Hf", -1.22, -0.97, 9.88], ["Hf", -5.67, -2.85, 5.99], ["Hf", -2.24, -2.91, 12.54], ["Hf", -4.55, -1.25, 13.77], ["Hf", -1.27, -0.96, 15.14], ["Hf", -5.66, -2.89, 11.23], ["Hf", -2.35, -14.8, 1.93], ["Hf", -4.59, -12.65, 3.31], ["Hf", -1.22, -12.61, 4.6], ["Hf", -5.57, -14.54, 0.87], ["Hf", -0.66, -12.43, 1.52], ["Hf", -2.22, -14.57, 7.21], ["Hf", -4.61, -12.65, 8.57], ["Hf", -1.23, -12.68, 9.82], ["Hf", -5.64, -14.54, 5.94], ["Hf", -2.29, -14.66, 12.44], ["Hf", -4.47, -12.38, 13.86], ["Hf", -1.43, -13.14, 14.83], ["Hf", -5.64, -14.57, 11.17], ["Hf", -6.21, -14.55, 14.03], ["Hf", -8.99, -10.72, 1.88], ["Hf", -11.31, -8.86, 3.24], ["Hf", -7.95, -8.73, 4.6], ["Hf", -12.25, -10.46, 0.9], ["Hf", -8.92, -10.68, 7.3], ["Hf", -11.32, -9.01, 8.56], ["Hf", -8.02, -8.8, 9.86], ["Hf", -12.59, -10.54, 5.91], ["Hf", -9.04, -10.72, 12.56], ["Hf", -11.37, -8.61, 13.89], ["Hf", -8.05, -8.86, 15.16], ["Hf", -12.42, -10.7, 11.27], ["Hf", -13.44, -10.8, 14.27], ["Hf", -9.0, -6.74, 1.97], ["Hf", -11.24, -4.57, 3.3], ["Hf", -8.06, -4.8, 4.45], ["Hf", -12.26, -6.92, 0.63], ["Hf", -13.16, -6.64, 3.7], ["Hf", -9.11, -7.15, 7.27], ["Hf", -11.17, -4.61, 8.57], ["Hf", -8.04, -4.81, 10.0], ["Hf", -12.16, -7.14, 6.21], ["Hf", -7.63, -4.79, 7.21], ["Hf", -13.12, -6.77, 8.79], ["Hf", -9.02, -6.8, 12.5], ["Hf", -11.37, -4.8, 13.9], ["Hf", -8.01, -4.75, 15.21], ["Hf", -12.33, -6.8, 11.43], ["Hf", -9.02, -2.85, 1.98], ["Hf", -11.39, -0.88, 3.27], ["Hf", -8.0, -0.89, 4.64], ["Hf", -12.35, -2.8, 0.64], ["Hf", -9.13, -2.54, 7.34], ["Hf", -11.4, -0.91, 8.62], ["Hf", -7.97, -0.9, 9.94], ["Hf", -12.33, -2.75, 5.94], ["Hf", -9.03, -2.87, 12.57], ["Hf", -11.36, -0.98, 13.89], ["Hf", -8.01, -0.95, 15.22], ["Hf", -12.39, -2.88, 11.24], ["Hf", -9.02, -14.56, 1.93], ["Hf", -11.48, -12.61, 3.24], ["Hf", -8.01, -12.64, 4.6], ["Hf", -12.44, -14.63, 0.55], ["Hf", -9.05, -14.59, 7.25], ["Hf", -11.48, -12.67, 8.8], ["Hf", -8.0, -12.65, 9.92], ["Hf", -12.57, -14.69, 5.82], ["Hf", -10.73, -12.56, 6.11], ["Hf", -8.99, -14.57, 12.54], ["Hf", -11.39, -12.81, 13.83], ["Hf", -8.04, -12.56, 15.2], ["Hf", -12.42, -14.62, 11.16]]}, "notes_on_the_results": {"doubts": ["The perfect crystal should give zero, but gives 17 µΩ·cm in r²SCAN, 18 µΩ·cm in PBEsol and 18 µΩ·cm in LDA, as the fit can take low transitions between a crystal's own bands for scattering. But these cells' spectrum in PBEsol is flat on average up to 0.3 eV, and each method's value is within 10% of what its lowest 0.05 eV gives with no fit, so the fit probably doesn't err so here."]}, "run_times": ["relaxations with the learned potential PET-MAD, and not DFT, 4 runs (192 atoms): 21 to 41 s each on 4 vCPUs (AMD EPYC).", "PBEsol relaxation, in VASP, 4 runs (192 atoms): 1,083 to 4,778 s each on 32 vCPUs (AMD EPYC).", "r²SCAN single point with optical matrix elements, in VASP, 6 runs (192 atoms): 1,324 to 4,045 s each on 32 vCPUs (AMD EPYC, Intel Xeon).", "PBEsol single point with optical matrix elements, in VASP, 6 runs (192 atoms): 999 to 5,035 s each on 32 vCPUs (AMD EPYC).", "LDA single point with optical matrix elements, in VASP, 6 runs (192 atoms): 951 to 3,797 s each on 32 vCPUs (AMD EPYC)."]}